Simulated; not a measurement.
{"material": "amorphous Hf₅₈Si₂₉Ti₁₃ oxide", "nominal_atomic_percent": {"Hf": 19.33, "O": 66.67, "Si": 9.67, "Ti": 4.33}, "how_its_cells_were_made": "The learned potential PET-MAD-S 1.6 cooled 6 melts of about 100 atoms (starting temperature 3900 to 4400 K) at 85 to 98 K/ps, with its pressure corrected to DFT's, to 45% of their starting temperature, and then to 300 K in a few ps. VASP, in r²SCAN+rVV10 without spin, then relaxed each glass's atoms and volume at 0 K. Springs kept the hot anions from pairing. So fast a quench leaves more disorder than a real glass has, and the composition may really crystallise or unmix.", "cell": "Number 2 of 6. One cell's values scatter about the glass's.", "atoms_in_the_cell": {"Hf": 19, "O": 66, "Si": 9, "Ti": 5}, "structure": {"method": "A learned potential's quench, last relaxed in r²SCAN+rVV10 by our DFT code.", "cubic_cell_side_angstrom": 10.78, "positions_angstrom": {"Hf": [[6.39, 1.12, 10.3], [0.36, 7.02, 7.9], [9.26, 2.47, 0.05], [3.77, 4.66, 4.01], [10.38, 8.76, 3.13], [8.41, 0.57, 7.55], [7.64, 7.77, 8.51], [6.04, 5.35, 6.68], [10.17, 10.19, 9.98], [0.97, 1.38, 7.03], [1.89, 7.97, 10.69], [4.86, 9.02, 10.62], [6.51, 3.79, 1.62], [4.88, 4.35, 9.59], [1.02, 1.64, 2.02], [4.49, 1.22, 3.95], [3.93, 7.56, 7.83], [4.69, 6.47, 1.63], [10.01, 6.47, 0.38]], "O": [[1.5, 10.17, 10.32], [0.77, 8.78, 7.08], [8.36, 0.93, 9.76], [8.61, 4.59, 0.09], [5.39, 3.37, 7.82], [1.71, 0.09, 5.76], [2.45, 1.03, 8.39], [3.19, 8.72, 6.2], [4.92, 5.89, 8.32], [7.48, 5.43, 8.51], [5.81, 5.27, 0.34], [10.07, 3.11, 1.91], [8.22, 7.44, 10.6], [3.17, 9.06, 1.27], [3.27, 2.81, 3.86], [7.21, 2.23, 6.31], [10.05, 5.67, 9.18], [7.82, 4.82, 5.61], [9.08, 3.18, 8.84], [2.24, 6.84, 8.54], [5.4, 2.79, 0.03], [9.41, 7.47, 4.56], [1.09, 10.25, 2.47], [7.68, 10.14, 6.14], [4.73, 1.37, 5.95], [7.99, 4.27, 3.01], [1.24, 5.86, 0.2], [3.65, 9.86, 3.79], [3.76, 6.97, 3.4], [9.37, 10.39, 3.96], [5.69, 8.38, 8.85], [5.51, 5.1, 2.85], [6.28, 0.1, 3.74], [0.43, 7.9, 1.43], [4.25, 0.25, 10.26], [1.59, 3.17, 0.9], [3.8, 7.15, 10.66], [5.88, 8.01, 1.31], [3.25, 9.14, 9.1], [8.12, 8.54, 2.83], [2.09, 5.16, 4.97], [0.04, 8.08, 9.71], [1.1, 8.59, 4.46], [8.49, 2.09, 4.12], [10.44, 0.62, 8.37], [9.83, 1.12, 6.1], [10.63, 1.08, 0.45], [0.96, 3.25, 6.43], [9.26, 7.47, 7.37], [6.28, 0.96, 8.23], [5.92, 2.59, 3.24], [7.57, 2.11, 0.99], [9.28, 9.68, 0.93], [3.14, 5.02, 1.82], [0.32, 1.64, 3.86], [3.09, 0.89, 2.19], [10.4, 4.29, 4.29], [3.03, 4.34, 9.95], [7.07, 7.1, 6.59], [9.89, 5.78, 2.2], [10.68, 5.68, 6.39], [4.53, 6.65, 5.99], [8.53, 9.55, 8.69], [6.0, 8.4, 4.52], [5.35, 4.12, 5.25], [6.53, 10.13, 0.37]], "Si": [[9.63, 4.34, 2.87], [1.65, 9.26, 5.82], [8.74, 4.7, 9.2], [2.21, 4.58, 0.55], [2.82, 10.71, 9.47], [0.7, 4.54, 5.48], [2.71, 10.1, 2.46], [9.72, 1.12, 4.47], [5.76, 1.98, 7.03]], "Ti": [[8.82, 6.49, 5.84], [7.7, 8.79, 1.12], [7.36, 9.69, 4.39], [4.3, 8.09, 4.67], [7.19, 3.27, 4.6]]}}, "density": {"method": "The volume that VASP's r²SCAN+rVV10 gave after the learned potential's quench.", "known_error": "It was 4% from the measured density (root mean square) in 45 oxide glasses and dense films.", "g_per_cm3": 6.55}, "thermal_conductivity": {"method": "Calculated by the harmonic theory of Allen and Feldman, in r²SCAN+rVV10 without spin, by our plane-wave PAW DFT code. That relaxed the cell's atoms again at its volume, to 0.003 eV/Å, and found its force constants by perturbation theory, at 500 eV and Γ. They were interpolated to 4×4×4 wavevectors, with the long-ranged forces of the Born charges. A mode's diffusivity sums its couplings to the others by the heat flux, and we gave that sum's delta function a Gaussian's standard deviation of 1.3 meV, which is four spacings of the lower half of the modes. The modes have Bose–Einstein statistics, and the structure is frozen at every temperature. Anharmonicity, the long free paths of sound waves, any electrons' heat and a film's interfaces are left out.", "known_error": "It usually reads low, and it failed its check on films. For about 55 bulk oxide glasses at room temperature, it gave a median 0.8 of the measured value, and 0.65 to 1.1 for eight in ten. About a quarter of those were measured as diffusivities, which we multiplied by our own heat capacities. For 19 oxide and nitride films the median was 0.8 too, but that range was 0.5 to 1.6, and it predicted the changes between one laboratory's films no better than assuming none. In–Zn and In–Ga–Zn oxides read 0.45 to 0.75, and no oxide of Hf or Zr could be checked. Other temperatures are nearly unchecked, and the cold values can be much lower still, as Si₃N₄'s was at 100 K.", "at_300_k_w_per_m_k": 0.728, "along_x_y_and_z_at_300_k_w_per_m_k": [0.716, 0.737, 0.729], "by_temperature_w_per_m_k": {"100 K": 0.356, "150 K": 0.492, "200 K": 0.595, "250 K": 0.671, "300 K": 0.728, "400 K": 0.803, "500 K": 0.847, "600 K": 0.875}}, "dielectric_response": {"method": "Perturbation theory in r²SCAN+rVV10 by our DFT code, on a shifted 2×2×2 mesh, with the ions' part from the harmonic modes at Γ. One soft mode can dominate that part in a cell.", "known_error": "These weren't themselves checked against measurements. In 356 oxide cells both constants were a median 2% above those of a method in VASP, whose static constant erred by about 25% against measured oxides. That one was 1.6 to 1.8 times too high for five of nine films with much La or Zr, and only 0.4 to 0.6 of the four highest measured constants, those of Nb₂O₅, SrTa₂O₆, LaLuO₃ and a bismuth borate.", "electronic_dielectric_constant": 3.79, "static_dielectric_constant": 15.3, "mean_born_charges_e": {"Hf": 4.88, "O": -2.25, "Si": 3.62, "Ti": 4.59}}, "run_times": ["r²SCAN+rVV10 relaxation, perturbation theory with a field and Allen–Feldman sums in our DFT code (99 atoms): 682 s on 16 vCPUs (AMD EPYC)."]}